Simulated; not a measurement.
{"material": "amorphous SiO₂/largely crystalline HfO₂ with an oxide layer of 75% Ca and 25% La", "family": "dipole layers between amorphous silica and largely crystalline hafnia", "design": {"dopant": "La", "codopant": "Ca", "share": 75}, "added_cations_1e14_per_cm2": {"Ca": 5.44, "La": 1.81}, "method": "Learned potentials made this structure. NEP89 quenched the two films, and PET-MAD relaxed them, and then, with every mass set to 25 u, melted the middle of the stack at 5000 K, held it at 3200 K for 4.5 ps, cooled it to 1400 K in 9 ps and then to 100 K, and relaxed it. r²SCAN at 500 eV (PAW, Γ point, dipole correction) then relaxed it for up to 12 steps, towards 0.12 eV/Å. Atoms tagged 0 stayed where the potentials put them, and those tagged 2 moved as one body. The undoped stacks' and crystalline oxides' values were calculated beforehand in the DFT code, with the same PAW files. A threshold shift is the vacuum step of a blank, which is the same stack with a layer of HfO₂, less this stack's.", "check_against_measurements": "This method missed its check: for six elements, differences between mean shifts were 0.32 V off, where 0.25 was allowed and predicting no change gives 0.44. That supports a large change's direction, and not its size. The other quantities are unchecked. No measured shift was compared for Ca.", "limits": "There is no silicon channel, gate metal or fixed charge, and the layer was put at the interface by hand. The potentials have no explicit long-range electrostatics. PET-MAD's energies favour large dipoles more than r²SCAN's do, so it probably exaggerates differences between layers. The slab's free faces can set its gap. The melt's height is fixed by an assumed volume for each oxide, which the added thickness mostly repeats.", "note": "This is one small glass. Its step scatters from glass to glass by 0.6 to 1.2 V, depending on the layer, so only the mean of many is a prediction. A state's shares are as the DFT code divides it among the atoms, and another division would give other shares.", "zero_of_the_shifts": "The blank only adds HfO₂ to HfO₂, which should shift nothing, yet its vacuum step lies 0.26 ± 0.05 V from that of the stack with no layer, for an unknown cause. So the zero of these shifts is unsure by about that much, and those from the blank were mostly more negative than the measured ones.", "threshold_shift_of_all_cells_V": {"mean": -0.811, "standard_error": 0.077, "cells": 128, "mean_from_the_stack_with_no_layer": -0.547}, "r2SCAN": {"vacuum_step_hafnia_less_silica_eV": -0.576, "slab_gap_eV": 3.878, "highest_filled_state_shares": {"O": 0.95, "Si": 0.0, "Hf": 0.05, "Ca": 0.0, "La": 0.0}, "lowest_empty_state_shares": {"O": 0.31, "Si": 0.02, "Hf": 0.06, "Ca": 0.05, "La": 0.56}, "threshold_shift_V": -1.069, "largest_force_left_eV_per_angstrom": 0.077, "dopants": {"Ca": {"effective_coordination_number": 4.84, "oxygen_bond_angstrom": 2.324, "share_of_its_oxygens_on_Si": 0.55, "share_of_its_oxygens_on_Hf": 0.5}, "La": {"effective_coordination_number": 5.15, "oxygen_bond_angstrom": 2.429, "share_of_its_oxygens_on_Si": 0.36, "share_of_its_oxygens_on_Hf": 0.64}}, "Si_O_Si_bridges": 43, "oxygens_on_one_Si": 10, "O_O_bonds": 0}, "structure_from_the_learned_potentials": {"cell_angstrom": [10.5, 10.5, 29.0], "elements": "O O O O O O Si Si Si O O O Si O Si Si Si Si O O O O O Si O O O Si O O Si O O O Si O O O Si O O Si O O O O O Si Si O Si O O O O O Si O O Si O Si O Si Si Si O O Si O O O O Hf Hf O Hf Hf O O Hf O O O Hf O O O O O O O Hf O Hf O O O O O Hf Hf O O O Hf Hf Hf O Hf O Hf O O O Hf O Hf O O O O O Hf O O O O O Hf O O Hf O Hf O O O Hf O O Hf Hf O O O Ca O O O O Ca Ca O Ca Ca La O O La Ca", "tags": "11001100000011010001100001110101101101101100000100001011100001010101011112222112122221212122212121222122211211112112121221211112221211111111221211111111111111111", "positions_angstrom": [[0.632, 3.801, 10.614], [3.035, 5.508, 10.828], [2.245, 6.961, 6.038], [9.739, 0.756, 5.251], [0.053, 1.317, 10.793], [6.164, 10.253, 10.653], [4.377, 3.445, 6.819], [8.325, 4.834, 6.6], [2.793, 5.748, 6.966], [3.972, 4.904, 6.187], [1.731, 2.239, 8.89], [9.006, 8.667, 5.579], [3.557, 0.638, 11.447], [5.11, 8.07, 13.047], [6.05, 4.673, 8.828], [7.35, 0.354, 11.586], [5.438, 9.182, 6.656], [8.047, 7.608, 6.376], [8.058, 1.578, 7.022], [2.746, 4.692, 13.356], [3.983, 7.876, 10.534], [2.16, 9.079, 7.789], [0.265, 2.458, 6.828], [9.608, 6.411, 8.611], [4.755, 3.789, 8.38], [7.025, 3.944, 9.902], [2.585, 7.289, 12.699], [10.172, 10.257, 11.056], [3.973, 8.956, 5.98], [8.816, 4.239, 11.904], [6.451, 1.424, 6.9], [7.404, 1.999, 11.587], [10.236, 3.245, 15.153], [10.213, 9.863, 7.458], [10.118, 4.908, 11.219], [8.598, 10.235, 10.748], [1.187, 9.284, 5.381], [5.46, 5.959, 9.603], [0.108, 1.883, 15.965], [9.506, 5.06, 7.712], [9.526, 5.971, 10.147], [2.234, 5.735, 12.277], [5.422, 9.258, 8.299], [1.712, 4.614, 7.438], [3.032, 2.526, 6.706], [6.487, 8.022, 6.249], [5.645, 2.652, 6.188], [3.922, 6.444, 9.784], [9.346, 2.083, 6.162], [3.34, 6.514, 8.279], [2.411, 8.58, 6.253], [6.914, 4.845, 7.447], [4.7, 1.138, 12.428], [8.411, 7.38, 7.985], [0.529, 9.414, 9.947], [7.294, 10.343, 13.113], [1.228, 2.313, 10.416], [0.404, 7.352, 8.382], [8.251, 6.157, 5.663], [1.647, 2.975, 7.46], [6.047, 0.08, 6.096], [3.836, 8.214, 12.114], [5.942, 1.275, 8.433], [7.351, 3.609, 11.464], [10.173, 9.781, 5.838], [5.356, 0.027, 9.299], [8.738, 3.546, 5.678], [3.868, 0.364, 9.878], [0.667, 8.96, 8.402], [6.272, 4.337, 12.44], [10.401, 9.793, 12.563], [2.476, 1.903, 11.424], [5.482, 9.462, 19.98], [2.036, 4.436, 22.216], [9.033, 4.43, 22.222], [0.284, 0.294, 21.925], [0.289, 7.019, 23.318], [7.542, 2.99, 19.67], [7.179, 3.799, 17.815], [7.287, 5.545, 21.938], [10.417, 6.641, 16.309], [7.287, 0.296, 21.931], [5.538, 5.876, 23.749], [0.268, 3.016, 21.734], [3.785, 1.766, 23.317], [8.937, 4.416, 20.122], [2.034, 0.626, 23.734], [1.81, 6.25, 15.792], [5.533, 3.064, 23.702], [5.669, 6.866, 19.956], [2.044, 8.319, 23.681], [3.803, 8.268, 21.729], [0.28, 1.768, 23.316], [0.707, 7.129, 18.174], [3.794, 7.022, 23.317], [7.238, 6.541, 18.017], [9.04, 8.317, 23.694], [7.427, 9.304, 18.009], [2.04, 5.88, 23.74], [2.028, 3.066, 23.684], [5.539, 9.681, 22.213], [0.037, 5.325, 19.379], [9.036, 0.621, 23.742], [3.789, 0.296, 21.923], [5.544, 8.318, 23.692], [7.466, 7.852, 19.526], [5.65, 5.427, 18.405], [5.539, 4.43, 22.225], [5.656, 4.119, 19.984], [5.629, 10.39, 18.032], [9.118, 1.611, 16.681], [5.34, 2.606, 16.374], [5.531, 0.621, 23.74], [0.14, 9.983, 18.109], [4.011, 2.579, 15.002], [7.283, 1.768, 23.324], [3.764, 6.503, 18.316], [9.035, 9.68, 22.215], [8.722, 5.715, 15.367], [9.042, 5.874, 23.746], [3.793, 3.017, 21.736], [4.398, 4.054, 17.409], [3.791, 5.543, 21.932], [3.47, 7.308, 16.435], [6.85, 1.272, 18.805], [3.032, 9.016, 15.45], [4.087, 8.964, 17.793], [9.027, 3.064, 23.7], [7.281, 3.014, 21.739], [2.037, 9.685, 22.209], [9.341, 7.023, 19.809], [0.286, 5.542, 21.932], [4.014, 8.044, 19.669], [2.161, 9.097, 19.978], [0.243, 8.564, 19.557], [8.97, 9.534, 20.074], [1.778, 4.579, 19.991], [5.925, 0.588, 16.132], [8.572, 3.926, 16.263], [9.191, 1.871, 19.583], [0.283, 8.267, 21.732], [7.292, 7.021, 23.324], [8.818, 0.392, 18.446], [7.293, 8.266, 21.734], [10.131, 8.266, 15.327], [6.767, 3.717, 15.282], [1.373, 8.93, 13.928], [3.088, 9.713, 12.186], [0.595, 5.745, 12.209], [10.014, 4.829, 17.507], [0.564, 0.545, 15.183], [4.316, 3.232, 12.842], [5.231, 10.191, 14.094], [1.363, 2.257, 16.935], [3.493, 3.146, 19.372], [2.264, 3.961, 15.526], [6.595, 5.903, 14.227], [5.062, 6.484, 15.738], [4.153, 1.351, 17.967], [2.255, 0.083, 17.109], [9.078, 10.083, 14.431]]}, "structure_after_r2SCAN": {"cell_angstrom": [10.5, 10.5, 29.0], "elements": "O O O O O O Si Si Si O O O Si O Si Si Si Si O O O O O Si O O O Si O O Si O O O Si O O O Si O O Si O O O O O Si Si O Si O O O O O Si O O Si O Si O Si Si Si O O Si O O O O Hf Hf O Hf Hf O O Hf O O O Hf O O O O O O O Hf O Hf O O O O O Hf Hf O O O Hf Hf Hf O Hf O Hf O O O Hf O Hf O O O O O Hf O O O O O Hf O O Hf O Hf O O O Hf O O Hf Hf O O O Ca O O O O Ca Ca O Ca Ca La O O La Ca", "tags": "11001100000011010001100001110101101101101100000100001011100001010101011112222112122221212122212121222122211211112112121221211112221211111111221211111111111111111", "positions_angstrom": [[0.633, 3.874, 10.583], [3.033, 5.6, 10.831], [2.245, 6.961, 6.038], [9.739, 0.756, 5.251], [-0.04, 1.397, 10.667], [6.119, 10.272, 10.659], [4.377, 3.445, 6.819], [8.325, 4.834, 6.6], [2.793, 5.748, 6.966], [3.972, 4.904, 6.187], [1.731, 2.239, 8.89], [9.006, 8.667, 5.579], [3.561, 0.766, 11.365], [5.121, 8.148, 12.953], [6.05, 4.673, 8.828], [7.356, 0.38, 11.53], [5.438, 9.182, 6.656], [8.047, 7.608, 6.376], [8.058, 1.578, 7.022], [2.787, 4.92, 13.357], [4.013, 7.954, 10.458], [2.16, 9.079, 7.789], [0.265, 2.458, 6.828], [9.608, 6.411, 8.611], [4.755, 3.789, 8.38], [7.065, 3.939, 9.849], [2.542, 7.479, 12.597], [10.13, 10.336, 10.977], [3.973, 8.956, 5.98], [8.822, 4.27, 11.898], [6.451, 1.424, 6.9], [7.441, 2.024, 11.543], [10.436, 3.63, 14.883], [10.213, 9.863, 7.458], [10.119, 4.958, 11.222], [8.561, 10.24, 10.64], [1.187, 9.284, 5.381], [5.462, 5.96, 9.606], [0.302, 2.269, 15.682], [9.506, 5.06, 7.712], [9.493, 6.005, 10.149], [2.217, 5.904, 12.264], [5.422, 9.258, 8.299], [1.712, 4.614, 7.438], [3.032, 2.526, 6.706], [6.487, 8.022, 6.249], [5.645, 2.652, 6.188], [3.936, 6.493, 9.773], [9.346, 2.083, 6.162], [3.34, 6.514, 8.279], [2.411, 8.58, 6.253], [6.914, 4.845, 7.447], [4.706, 1.327, 12.304], [8.411, 7.38, 7.985], [0.527, 9.451, 9.931], [7.33, 10.388, 13.056], [1.174, 2.37, 10.387], [0.404, 7.352, 8.382], [8.251, 6.157, 5.663], [1.647, 2.975, 7.46], [6.047, 0.08, 6.096], [3.844, 8.329, 12.028], [5.942, 1.275, 8.433], [7.368, 3.633, 11.422], [10.173, 9.781, 5.838], [5.341, 0.037, 9.286], [8.738, 3.546, 5.678], [3.855, 0.45, 9.804], [0.667, 8.96, 8.402], [6.259, 4.411, 12.306], [10.364, 9.983, 12.502], [2.409, 1.956, 11.394], [5.632, 9.9, 19.71], [2.188, 4.897, 21.915], [9.185, 4.891, 21.921], [0.436, 0.756, 21.623], [0.441, 7.48, 23.016], [7.691, 3.453, 19.376], [7.36, 4.268, 17.52], [7.439, 6.006, 21.636], [10.593, 7.003, 16.068], [7.439, 0.757, 21.63], [5.69, 6.337, 23.447], [0.42, 3.477, 21.432], [3.937, 2.228, 23.016], [9.087, 4.868, 19.824], [2.186, 1.088, 23.433], [2.005, 6.693, 15.559], [5.685, 3.525, 23.4], [5.832, 7.305, 19.631], [2.196, 8.78, 23.379], [3.955, 8.73, 21.428], [0.432, 2.229, 23.015], [0.859, 7.534, 17.921], [3.946, 7.482, 23.015], [7.441, 6.983, 17.737], [9.192, 8.778, 23.393], [7.599, 9.742, 17.735], [2.192, 6.341, 23.439], [2.18, 3.527, 23.382], [5.691, 10.142, 21.911], [0.202, 5.762, 19.115], [9.188, 1.082, 23.441], [3.941, 0.757, 21.621], [5.696, 8.779, 23.391], [7.638, 8.282, 19.244], [5.823, 5.883, 18.062], [5.691, 4.892, 21.924], [5.811, 4.58, 19.672], [5.804, 10.796, 17.794], [9.293, 1.968, 16.363], [5.576, 2.956, 16.148], [5.683, 1.082, 23.439], [0.3, 10.427, 17.84], [4.197, 2.896, 14.837], [7.435, 2.228, 23.023], [3.89, 6.908, 18.042], [9.187, 10.142, 21.914], [8.889, 6.084, 15.077], [9.194, 6.335, 23.445], [3.945, 3.478, 21.435], [4.562, 4.429, 17.119], [3.943, 6.004, 21.631], [3.684, 7.708, 16.174], [7.004, 1.758, 18.452], [3.269, 9.433, 15.175], [4.294, 9.346, 17.508], [9.179, 3.526, 23.399], [7.433, 3.475, 21.438], [2.189, 10.146, 21.908], [9.498, 7.464, 19.55], [0.438, 6.003, 21.63], [4.172, 8.458, 19.388], [2.326, 9.547, 19.645], [0.399, 9.003, 19.271], [9.129, 9.981, 19.785], [1.953, 5.026, 19.706], [6.078, 0.932, 15.874], [8.779, 4.314, 15.977], [9.336, 2.32, 19.302], [0.435, 8.728, 21.43], [7.444, 7.482, 23.022], [8.977, 0.838, 18.175], [7.445, 8.727, 21.433], [10.263, 8.674, 15.212], [6.981, 4.032, 15.015], [1.464, 9.318, 13.813], [3.144, 9.84, 12.097], [0.586, 5.837, 12.179], [10.207, 5.214, 17.243], [0.766, 0.921, 14.922], [4.247, 3.425, 12.667], [5.245, 10.393, 13.999], [1.513, 2.631, 16.717], [3.682, 3.578, 19.117], [2.585, 4.364, 15.571], [6.716, 6.164, 13.938], [5.287, 6.78, 15.61], [4.314, 1.738, 17.742], [2.442, 0.484, 16.901], [9.129, 10.459, 14.417]]}, "run_times": ["melt and quench of 2 cells with the learned potential PET-MAD, 64 runs (161 atoms): 1,942 to 5,912 s each on 4 vCPUs (AMD EPYC, Intel Xeon).", "r²SCAN relaxation, 128 runs (161 atoms): 113 to 760 s each on 16 vCPUs (AMD EPYC, Intel Xeon).", "HSE06 single point, 4 runs (161 atoms): 579 to 783 s each on 16 vCPUs (AMD EPYC, Intel Xeon)."]}